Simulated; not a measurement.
{"formula": "KBS2O8", "space_group": "P4/ncc", "property": "band gap", "method": {"name": "HSE06, without phonons or spin–orbit coupling, but for the values that name the coupling", "program": "dft"}, "structure": {"origin_choice": 2, "cell": {"a": 9.002, "c": 7.438}, "sites": [["K", "4c", 0.25, 0.25, 0.0654], ["B", "4b", 0.75, 0.25, 0], ["S", "8f", 0.0944, 0.9056, 0.25], ["O", "16g", 0.049, 0.1217, 0.8257], ["O", "16g", 0.118, 0.7188, 0.8905]], "relaxed_in": "r²SCAN", "starting_structure": "a calculated one from the Materials Project"}, "values": {"band_gap_eV": 8.53, "gap_type": "direct", "valence_top_at": "Γ", "conduction_bottom_at": "Γ", "least_direct_gap_eV": 8.53, "band_gap_with_spin_orbit_eV": 8.53}, "ground_state": {"method": "r²SCAN", "program": "dft", "energy_above_hull_meV_per_atom": 0, "band_gap_eV": 7.29, "magnetic_order": "none"}, "notes_on_the_results": {"notes": ["Spin–orbit coupling doesn't change the gap in r²SCAN on this structure, and so is taken not to change HSE06's."], "on_the_method": {"known_error": "In our tests on 19 crystals other than halides to which it gave over 6 eV, HSE06 missed the measured gap, mostly an edge of absorption, by 0.65 eV on average, and was usually too narrow."}}, "run_times": {"this_property": ["HSE06 single point with band energies (48 atoms, 8 k-points, bands at 2 k-points): 44 s on 16 vCPUs (AMD EPYC).", "r²SCAN+SOC single point with band energies (48 atoms, 3×3×3 k-mesh, with a search for the band edges over many further k-points): 45 s on 16 vCPUs (AMD EPYC).", "Together these used 24 vCPU-minutes.", "Of these, the runs added for a study of the band edges with spin–orbit coupling (methods run: r²SCAN+SOC) used 12 vCPU-minutes.", "A calculation may also rest on runs that weren't added for it."]}}